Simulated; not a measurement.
{"formula": "Cs2BaCu2F7", "space_group": "I4/mmm", "property": "relaxed structure and formation energy", "method": {"name": "r²SCAN+U (U = 3 eV on Cu)", "program": "dft", "known_error": "On oxides, oxysalts and halides of mono- and divalent Cu in our tests, each left out of the fit of its elements' energies, it missed measured formation enthalpies by 0.02 eV per atom on average. Its competing phases and elements may have used any of our builds. Put on one zero, their energies agreed within 0.13 meV per atom in nine of ten, but about one magnetic run in fifty ended in another state."}, "notes": ["A learned potential took the relaxation's first steps, and DFT finished it. No distortion of lower symmetry was looked for, except any that an order of spins or orbitals brings, so the crystal may be unstable against one.", "The hull is built from a list of measured and predicted phases of these elements, in the same method. Most of those were relaxed by a learned potential and then loosely by DFT, which in a few left the potential's cell as it was.", "The energies of the metals with a U, and of O₂, F₂ and Cl₂, each have a shift that is fitted to measured formation enthalpies.", "A label such as F1 counts that element's sites, in the structure's order.", "The formation energy is relative to bcc Cs, bcc Ba, Cu's fitted energy and F₂'s fitted energy.", "Our list of phases has no other structure of this formula, so none was compared.", "Its gap is called direct or indirect in the zone of the magnetic cell, which is twice as large as the crystal's primitive cell and folds its bands.", "In our tests on five chlorides and bromides, the gap in r²SCAN with a U was up to 1.5 eV too narrow. We have tested no fluoride, whose gap may be several eV too narrow.", "r²SCAN+U can choose the wrong magnetic order, or give one to a crystal that really has none."], "caution": "Some of these results are doubtful; see the notes after them.", "values": {"formation_energy_eV_per_atom": -2.738, "energy_above_hull_meV_per_atom": 57, "band_gap_eV": 0.41, "gap_is_direct": false, "least_direct_gap_eV": 0.46, "density_g_per_cm3": 5.37, "volume_Å3_per_atom": 17.1, "magnetic_order": "antiferromagnetic", "kind_of_order_is_decided_in_this_method": true, "net_moment_μB_per_formula_unit": 0.0, "dimensions_of_bonding": 3, "is_polar": false, "nearest_neighbours_Å": {"Cu–F": 1.99, "Ba–F": 2.78, "Cs–F": 3.04}, "neighbours": {"Cs": "9 F (4 at 3.04, 1 at 3.05 and 4 at 3.11 Å)", "Ba": "12 F (8 at 2.78 and 4 at 3.04 Å) [BaF₁₂ cuboctahedron]", "Cu": "6 F (1 at 1.99, 1 at 2.02 and 4 at 2.17 Å) [CuF₆ octahedron, angles 83 to 97°]", "F1": "2 Cu at 2.02 Å (180° apart) and 4 Ba at 3.04 Å", "F2": "1 Cu at 1.99 Å and 5 Cs (4 at 3.04 and 1 at 3.05 Å)", "F3": "2 Cu at 2.17 Å (166° apart), 2 Ba at 2.78 Å and 2 Cs at 3.11 Å"}, "shortest_distances_of_other_pairs_Å": {"Cs–Cu": 3.64, "Ba–Cu": 3.65}, "lowest_mixture_of_other_formulas": [{"formula": "Cs2CuF4", "space_group": "Cmce", "share_of_atoms": 0.583, "formation_energy_eV_per_atom": -2.568, "structure_is_by_analogy": true}, {"formula": "Ba2CuF6", "space_group": "Cmce", "share_of_atoms": 0.375, "formation_energy_eV_per_atom": -3.458, "structure_is_from": "the Materials Project"}, {"formula": "Cu", "share_of_atoms": 0.042}], "energy_above_that_mixture_meV_per_atom": 57}, "structure": {"cell": {"a": 4.304, "c": 22.151}, "sites": [["Cs", "4e", 0, 0, 0.1813], ["Ba", "2a", 0, 0, 0], ["Cu", "4e", 0, 0, 0.4087], ["F", "2b", 0, 0, 0.5], ["F", "4e", 0, 0, 0.3191], ["F", "8g", 0, 0.5, 0.0797]], "relaxed_in": "r²SCAN+U (U = 3 eV on Cu)", "before_relaxation": {"source": "a calculated one from the Alexandria database", "space_group": "I4/mmm", "cell": {"a": 4.335, "c": 22.664}, "sites": [["Cs", "4e", 0, 0, 0.1821], ["Ba", "2a", 0, 0, 0], ["Cu", "4e", 0, 0, 0.4079], ["F", "2b", 0, 0, 0.5], ["F", "4e", 0, 0, 0.3177], ["F", "8g", 0, 0.5, 0.0805]]}}, "notes_on_the_results": {"notes": ["Through its 12 F, Ba shares faces with 4 Ba and 8 Cu, and corners with 4 Ba. Through its 6 F, Cu shares faces with 4 Ba, and corners with 5 Cu (Cu–F–Cu 166 to 180°). That count leaves out Cs.", "The lowest calculated mixture of competing phases rests on the fitted energy of Cu, with which that metal's compounds are usually off by 0.1 eV for each of its atoms, and seldom by over 0.3. Alloys and other metal-rich compounds of Cu are left out in r²SCAN+U, and one of them might lower the mixture.", "Occupations of the d shells' natural orbitals, out of 1 for each spin, with U = 3 eV on Cu: Cu, majority 1.00 × 3, 0.99 × 2 and minority 1.00 × 4, 0.60.", "The electrons with a U may settle in several states, and this is the lowest that a search found in this cell."]}, "run_times": {"relaxation_and_ground_state": ["The learned potential PET-MAD, first guess at the structure, which DFT may not use (12 atoms): 9 s on 4 vCPUs (Intel Xeon).", "r²SCAN+U single point, 10 runs: from 8 s (12 atoms, 49 k-points, spin-polarised) to 31 s (24 atoms, 64 k-points, spin-polarised, light settings) on 4 vCPUs, summing to 3.6 min.", "r²SCAN+U single point, 8 runs (spin-polarised): from 15 s (12 atoms, 8×8×8 k-mesh, light settings) to 1.7 min (48 atoms, 128 k-points, light settings) on 16 vCPUs (Intel Xeon), summing to 4.5 min.", "r²SCAN+U search for the lowest filling of the orbitals, 2 runs (spin-polarised, light settings): 7 s (12 atoms, 25 k-points) and 30 s (24 atoms, 9 k-points) on 4 vCPUs.", "r²SCAN+U relaxation (12 atoms, 243 k-points, spin-polarised, 5 steps): 15 s on 16 vCPUs (Intel Xeon).", "r²SCAN+U single point with band energies, 2 runs (24 atoms, 256 k-points, spin-polarised): 56 s (bands at 42 k-points) and 2.7 min (bands at 76 k-points) on 16 vCPUs (Intel Xeon).", "Together these used 2.5 vCPU-hours."]}}